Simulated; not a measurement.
{"formula": "RbMnThS3", "space_group": "Cmcm", "property": "plasma frequency and Fermi velocity", "method": {"name": "r²SCAN+rVV10", "program": "The DFT code and BoltzTraP2 26.3.1", "known_error": "In our tests on 28 metals, its plasma frequencies missed the measured ones by 13% in the median and were mostly too high, most of all in the magnets Fe and FeSn, at 1.7 and 2.6 times the measured."}, "notes": ["BoltzTraP2 interpolated the bands from 810 irreducible k-points. The sums over the Fermi surface are at 300 K, without spin–orbit coupling. The plasma frequency is Drude's, unscreened. All electrons are taken to have one mean free path λ, which isn't calculated. Correlations that make electrons heavier are left out.", "These are the figures of the magnetic order that is given, and can change much with that order.", "The remaining notes are on the crystal's structure and ground state.", "Without a U, r²SCAN+rVV10 can turn an insulating sulfide or selenide with moments into a metal, as r²SCAN did GaV₄S₈ in our tests, though most such metals had no gap in HSE06 either.", "r²SCAN+rVV10 can give a metal moments that are too large, or that the real one lacks, and can choose the wrong order."], "caution": "Some of these results are doubtful; see the notes after them.", "structure": {"cell": {"a": 4.136, "b": 14.32, "c": 10.715}, "sites": [["Rb", "4c", 0, 0.2616, 0.25], ["Mn", "4c", 0, 0.534, 0.25], ["Th", "4a", 0, 0, 0], ["S", "4c", 0, 0.9445, 0.25], ["S", "8f", 0, 0.3753, 0.5643]], "relaxed_in": "r²SCAN+rVV10", "starting_structure": "a calculated one from the Open Quantum Materials Database"}, "values": {"plasma_frequency_eV": 1.23, "rms_fermi_velocity_1e5_m_per_s": 2.77, "resistivity_times_mean_free_path_1e-16_ohm_m2": 101, "lowest_plasma_frequency_eV": 0.25, "highest_plasma_frequency_eV": 1.9, "resistivity_times_mean_free_path_along_best_axis_1e-16_ohm_m2": 48.0, "resistivity_times_mean_free_path_along_worst_axis_1e-16_ohm_m2": null, "spin_polarisation_of_current_percent": -100}, "ground_state": {"method": "r²SCAN+rVV10", "program": "dft", "energy_above_hull_meV_per_atom": 63, "magnetic_order": "ferromagnetic", "kind_of_order_is_decided_in_this_method": false}, "notes_on_the_results": {"notes": ["The plasma frequency is 1.90 eV along c, 0.92 along a and 0.25 along b, with a root mean square of 1.23.", "The resistivity times λ is 48.0 × 10⁻¹⁶ Ω m² along c, 124 along a and 1500 along b, with a harmonic mean of 101. A product of over 999 isn't given as a value, since it is only rough, and the k-mesh's noise can make it far too low.", "The mean plasma frequency is 0.00 eV for the majority spin and 1.23 eV for the minority spin, which add in squares. In these sums the two spins have 0.00 and 0.20 states per eV and atom. With one relaxation time, the current's spin polarisation is 100%, in favour of the minority spin.", "In this method it has few carriers, whose number rests on a slight overlap of the bands, so these figures are only rough.", "The remaining notes are on the crystal's structure and ground state.", "The magnetic order is undecided, since the lowest states are too close to rank with confidence."]}, "run_times": {"this_property": ["r²SCAN+rVV10 single point with band energies, 8 runs (12 atoms, 288 k-points, spin-polarised): from 26 s (bands at 66 k-points) to 70 s (bands at 405 k-points) on 16 vCPUs, summing to 7.0 min.", "BoltzTraP2, band interpolation and Boltzmann transport, 4 runs (12 atoms): from 2 s (5 bands, 66 irreducible k-points) to 5 s (7 bands, 810 irreducible k-points) on 4 vCPUs (Intel Xeon), summing to 12 s.", "Together these used 1.9 vCPU-hours."]}}